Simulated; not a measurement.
{"formula": "Cu2Al2Te3Se", "space_group": "C2", "property": "piezoelectric response", "method": {"name": "r²SCAN+rVV10, from the Berry phases and stresses of strained cells, the Born charges and the vibrations at Γ, at 0 K, with the response to a field in r²SCAN", "program": "dft", "known_error": "In our tests of r²SCAN on three crystals like wurtzite, d₃₃ was 2 to 20% from the measured one, and a soft crystal's coefficients, or those whose electrons' and atoms' parts largely cancel, can be much further off."}, "notes": ["The coefficients are the independent ones of one domain, in Voigt's notation, with x along a and y in the plane of a and b. e is for a held strain, and d for a free crystal.", "The values leave out spin–orbit coupling.", "The remaining notes are on the crystal's structure and ground state.", "r²SCAN+rVV10 puts Cu's and Ag's filled d levels too high, so such a compound's gap is typically 0.6 to 1.1 eV too narrow, and can close."], "caution": "Some of these results are doubtful; see the notes after them.", "structure": {"cell": {"a": 13.076, "b": 5.901, "c": 5.909, "beta": 116.39}, "sites": [["Cu", "4c", 0.1195, 0, 0.8569], ["Al", "4c", 0.1204, 0.474, 0.3827], ["Te", "2a", 0, 0.7421, 0], ["Te", "4c", 0.2498, 0.7359, 0.7594], ["Se", "2b", 0, 0.236, 0.5]], "relaxed_in": "r²SCAN+rVV10", "starting_structure": "a calculated one from the Open Quantum Materials Database"}, "values": {"largest_longitudinal_e_C_per_m2": 0.03, "largest_longitudinal_d_pC_per_N": 0.5, "largest_shear_d_pC_per_N": 0.8, "size_of_hydrostatic_d_pC_per_N": 0.1, "largest_longitudinal_g_mV_m_per_N": 5.4, "largest_thickness_coupling_k2_percent": 0.0, "largest_shear_thickness_coupling_k2_percent": 0.0, "largest_clamped_film_e31f_C_per_m2": 0.03, "largest_harvesting_figure_GPa": 0.0, "e_C_per_m2": {"e14": -0.02, "e16": 0.01, "e21": 0.01, "e22": 0.01, "e23": -0.01, "e25": -0.02, "e34": 0.02, "e36": -0.01}, "d_pC_per_N": {"d14": -0.5, "d16": 0.4, "d21": -0.1, "d22": 0.2, "d23": 0.0, "d25": -0.7, "d34": 0.5, "d36": -0.2}, "elastic_constants_GPa": {"C11": 101, "C12": 50.1, "C13": 38.0, "C22": 84.7, "C23": 50.0, "C33": 98.3, "C44": 37.3, "C55": 25.2, "C66": 38.5, "C15": -10.5, "C25": 1.0, "C35": 9.2, "C46": 0.2}}, "ground_state": {"method": "r²SCAN+rVV10", "program": "dft", "energy_above_hull_meV_per_atom": 13, "magnetic_order": "none"}, "notes_on_the_results": {"notes": ["The longitudinal e is largest in size along (x, y, z) = (−0.57, 0.62, 0.54), at +0.03 C/m². Of that, +0.41 comes from the electrons with the atoms held, and −0.38 from the atoms' shifts.", "A plate's most nearly longitudinal thickness vibration has a coupling k² of under 0.1%, however the plate is cut. A shear thickness vibration's k² is under 0.1% in any cut.", "In a film that its substrate holds in the plane, the transverse coefficient e₃₁,f, which is the charge on its faces for a stretch in the plane, is up to 0.03 C/m² in size, with the film's normal along (x, y, z) = (−0.59, −0.59, 0.54). The harvesting figure e₃₁,f²/ε is under 0.1 GPa.", "In size, the largest longitudinal d is 0.5 pC/N, along (x, y, z) = (−0.51, 0.65, 0.57). The largest voltage coefficient g of a plate with electrodes on its faces, which is d over the free crystal's permittivity, both along its normal, is 5.4 mV m/N, along (x, y, z) = (−0.51, 0.65, 0.57). The largest shear coefficient of any cut is 0.8 pC/N in size, with the field along (x, y, z) = (−0.67, 0.00, 0.75), and the shear in a plane that contains the field. The hydrostatic coefficient, which is the polarisation that an equal pressure on all sides gives, is 0.1 pC/N in size. For a field along the polar axis, in whichever sense gives the larger result, the least of the three principal strain coefficients is −0.3 pC/N. That is no further from zero than its error of 0.8 pC/N, so its sign isn't settled.", "No total e here reaches 0.1 C/m², and two programs' values can differ by 0.02 C/m², so e and the figures that follow from it are rough."]}, "run_times": {"this_property": ["r²SCAN+rVV10 finite-difference Γ-point phonons with their ground state (8 atoms, 128 k-points): 2.6 min on 16 vCPUs (Intel Xeon).", "r²SCAN DFPT permittivity and Born charges with their ground state (8 atoms, 128 k-points, 128-point k-mesh for the density and further k-points of its own for the field's response): 50 s on 16 vCPUs (AMD EPYC).", "r²SCAN+rVV10 single point with Berry-phase polarisation, 5 runs (8 atoms, 6×6×6 k-mesh): 66 to 69 s each on 4 vCPUs (AMD EPYC), summing to 5.6 min.", "r²SCAN+rVV10 single point with Berry-phase polarisation, 4 runs (8 atoms, 6×6×6 k-mesh): 30 to 52 s each on 16 vCPUs, summing to 2.7 min.", "Together these used 2.0 vCPU-hours."]}}